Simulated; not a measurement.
{"formula": "LuPSe4", "space_group": "P-1", "property": "spin–orbit splittings at the band edges", "method": {"name": "r²SCAN with spin–orbit coupling", "program": "dft", "known_error": "In our tests on 11 semiconductors with no atom heavier than tellurium, r²SCAN's split-off energies were typically 5% under the measured ones (in Carrier and Wei, arXiv:cond-mat/0403409), while its gaps are usually too narrow, and its spin splittings have had only one test against measurement (Sakano et al., arXiv:1205.3005)."}, "notes": ["The bands, and so the gap, were made self-consistent with spin–orbit coupling, with no atom moved.", "The crystal has an inversion, which with time reversal keeps every level twofold, so no band's spins are split.", "Coordinates of k are in the reciprocal axes of the conventional cell.", "The remaining notes are on the crystal's structure and ground state.", "The gap in r²SCAN+rVV10 is typically 20 to 30% too narrow, by our tests."], "structure": {"cell": {"a": 6.616, "b": 6.841, "c": 7.054, "alpha": 85.11, "beta": 88.11, "gamma": 82.18}, "sites": [["Lu", "2i", 0.2062, 0.2003, 0.0643], ["P", "2i", 0.3079, 0.7656, 0.8016], ["Se", "2i", 0.0806, 0.0333, 0.7375], ["Se", "2i", 0.1127, 0.5314, 0.7671], ["Se", "2i", 0.395, 0.7741, 0.1028], ["Se", "2i", 0.422, 0.2584, 0.3814]], "relaxed_in": "r²SCAN+rVV10", "starting_structure": "a calculated one from the Alexandria database"}, "values": {"r²SCAN_gap_without_the_coupling_eV": 1.41, "r²SCAN_gap_with_the_coupling_eV": 1.4, "valence_top_at": "near k = (−0.33, 0.04, 0.12)", "conduction_bottom_at": "near k = (0.06, 0.02, 0.27)", "valence_spin_splitting_meV": 0, "valence_spin_splitting_coefficient_α_eV_Å": 0, "conduction_spin_splitting_meV": 0, "conduction_spin_splitting_coefficient_α_eV_Å": 0}, "ground_state": {"method": "r²SCAN+rVV10", "program": "dft", "energy_above_hull_meV_per_atom": 0, "magnetic_order": "none"}, "notes_on_the_results": {"notes": ["Without the coupling, neither edge is a threefold level that lies clear of the other bands, so no split-off energy is given."]}, "run_times": {"this_property": ["r²SCAN single point (12 atoms, 36 k-points): 15 s on 4 vCPUs (Intel Xeon).", "r²SCAN single point (12 atoms, 140 k-points): 15 s on 16 vCPUs (Intel Xeon).", "r²SCAN single point with band energies, 3 runs (12 atoms, 36 k-points): from 9 s (bands at 45 k-points) to 18 s (bands at 131 k-points) on 16 vCPUs (Intel Xeon), summing to 40 s.", "r²SCAN+SOC single point with band energies (12 atoms, 36 k-points, with a search for the band edges over many further k-points): 24 s on 16 vCPUs (Intel Xeon).", "Together these used 22 vCPU-minutes."]}}